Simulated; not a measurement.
{"series": "The residual resistivity of amorphous Pd–Si", "what_changes": "the share of Si", "about": "These values are gathered from the members' own records, and the series may have further members that aren't given here. A pair of members is compared in the methods that have both. The methods disagree on it if two put it in opposite orders, each by more than any stated margin, and it's otherwise too close to tell if one is within that margin. Signs are counted likewise. A percentage is null where the mean size is within the margin. Agreement between methods doesn't show that they're right.", "quantities": [{"quantity": "the residual resistivity, in µΩ·cm", "methods_and_checks": ["The Kubo–Greenwood formula on plane-wave DFT in VASP, with our own extrapolation from an added scattering rate η to none, in three glasses of about 140 atoms that a learned potential quenched, with their atoms at rest after relaxations by a learned potential and then PBEsol. The cells' scatter leaves a value unsure by several per cent or more, in all the methods alike, so close members' order is unsure. We haven't tested the size of the glass's cell, or the speed of its quench. This method missed its lab check on glasses. r²SCAN (or PBEsol, for one with moments) was off by a factor of 1.5 on average, where our limit for passing is 1.35, against the measured resistivities of 14 amorphous alloys of transition metals with Si, Al or N. It was too low for 12 of them, and sevenfold too low for the richest in Si. It also put two of Ti with Si in the wrong order, among three pairs that differ only in composition. All were of two elements, only one had N, and none had Cu, Ru, Rh, Ir, B, C, O or two transition metals."], "members": [{"member": "33.3 at.% Si", "r²SCAN": 155.0, "PBEsol": 157.0, "LDA": 156.0}, {"member": "50.0 at.% Si", "r²SCAN": 158.0, "PBEsol": 154.0, "LDA": 153.0}], "agreement": {"margin": 10.0, "all methods": {"on_each_member's_sign": {"agree": 2, "disagree": 0}, "on_each_pair's_order": {"agree": 0, "disagree": 0, "too_close_to_tell": 1}}, "PBEsol against r²SCAN": {"on_each_member's_sign": {"agree": 2, "disagree": 0}, "on_each_pair's_order": {"agree": 0, "disagree": 0, "too_close_to_tell": 1}, "mean_difference": -1.0, "mean_absolute_difference_as_percent_of_the_mean_size": 1.9, "mean_absolute_difference_in_changes_between_members_as_percent_of_their_mean_size": null}, "LDA against r²SCAN": {"on_each_member's_sign": {"agree": 2, "disagree": 0}, "on_each_pair's_order": {"agree": 0, "disagree": 0, "too_close_to_tell": 1}, "mean_difference": -2.0, "mean_absolute_difference_as_percent_of_the_mean_size": 1.9, "mean_absolute_difference_in_changes_between_members_as_percent_of_their_mean_size": null}}}]}